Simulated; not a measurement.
{"formula": "Li6Po2Se", "space_group": "I4/mmm", "property": "relaxed structure and formation energy", "method": {"name": "r²SCAN", "program": "our DFT code", "known_error": "On compounds other than oxides and halides in our tests, it missed measured formation enthalpies by 0.06 eV per atom and volumes by 1.6% on average."}, "notes": ["A learned potential took the relaxation's first steps, and DFT finished it. No distortion of lower symmetry was looked for, except any that an order of spins or orbitals brings, so the crystal may be unstable against one.", "The values with spin–orbit coupling rest on a further run, with no atom moved. All the others leave it out. In our tests on six compounds, our DFT code and VASP differed by 0.01 eV per atom on average in the coupling's effect on the formation energy.", "The hull is built from a list of measured and predicted phases of these elements, in the same method. Most of those were relaxed by a learned potential and then loosely by DFT, which in a few left the potential's cell as it was.", "Without spin–orbit coupling, which lowers free atoms of Tl, Pb, Bi and Po, the cohesive energy is too high.", "The density takes Po's mass number as 209.", "A label such as Li1 counts that element's sites, in the structure's order.", "Our list of phases has no other structure of this formula, so none was compared.", "Nearly all the compounds of Po from which the hull is built are copies of like elements' compounds, so a missing competing phase is likelier than usual.", "Polonium has no stable isotope, so this crystal is radioactive.", "Without spin–orbit coupling, the gap in r²SCAN of a compound of Pb, Bi or Po can be far wider than the real one, as it is in PbTe and Bi₂Te₃.", "With spin–orbit coupling a gap in r²SCAN is usually too narrow, so it needn't be nearer the real one than the gap without."], "structure": {"cell": {"a": 4.557, "c": 19.591}, "sites": [["Li", "4d", 0, 0.5, 0.25], ["Li", "8g", 0, 0.5, 0.0746], ["Po", "4e", 0, 0, 0.3378], ["Se", "2a", 0, 0, 0]], "relaxed_in": "r²SCAN", "before_relaxation": {"source": "a guess, made by putting other elements into another crystal's structure, with its cell estimated from like compounds, by learned potentials and a fit to DFT's volumes", "space_group": "I4/mmm", "cell": {"a": 4.568, "c": 19.603}, "sites": [["Li", "4d", 0, 0.5, 0.25], ["Li", "8g", 0, 0.5, 0.0747], ["Po", "4e", 0, 0, 0.3382], ["Se", "2a", 0, 0, 0]]}}, "values": {"formation_energy_eV_per_atom": -1.121, "energy_above_hull_meV_per_atom": 26, "cohesive_energy_eV_per_atom": 2.94, "band_gap_eV": 2.62, "gap_is_direct": false, "least_direct_gap_eV": 2.64, "density_g_per_cm3": 4.4, "volume_Å3_per_atom": 22.6, "magnetic_order": "none", "formation_energy_with_spin_orbit_eV_per_atom": -1.064, "band_gap_with_spin_orbit_eV": 1.95, "least_direct_gap_with_spin_orbit_eV": 1.98, "dimensions_of_bonding": 3, "is_polar": false, "nearest_neighbours_Å": {"Li–Se": 2.71, "Li–Po": 2.85}, "neighbours": {"Li1": "4 Po at 2.85 Å and 6 Li (4 at 3.22 and 2 at 3.44 Å)", "Li2": "2 Se at 2.71 Å, 2 Po at 2.85 Å and 6 Li (1 at 2.92, 4 at 3.22 and 1 at 3.44 Å)", "Po": "8 Li at 2.85 Å [cube]", "Se": "8 Li at 2.71 Å [SeLi₈ cube]"}, "lowest_mixture_of_other_formulas": [{"formula": "Li2Po", "space_group": "Fm-3m", "share_of_atoms": 0.667, "formation_energy_eV_per_atom": -1.007, "structure_is_by_analogy": true}, {"formula": "Li2Se", "space_group": "Fm-3m", "share_of_atoms": 0.333, "formation_energy_eV_per_atom": -1.429, "structure_is_from": "the Materials Project"}], "energy_above_that_mixture_meV_per_atom": 26}, "notes_on_the_results": {"notes": ["The formation energy is relative to bcc Li, simple cubic Po and trigonal Se.", "The relaxed crystal is itself among the listed phases, one built by analogy with a form of Li₆Te₂Se.", "No moments survive from a start with parallel spins.", "The band gap is indirect, from Γ to the zone-boundary point k = (0.5, 0.5, 0). The least direct gap lies at Γ. Here k is in the reciprocal axes of the conventional cell."]}, "run_times": {"relaxation_and_ground_state": ["The learned potential PET-MAD, first guess at the structure, which DFT may not use (9 atoms): 10 s on 4 vCPUs (Intel Xeon).", "Our DFT code, r²SCAN single point, 3 runs (9 atoms): from 8 s (36 k-points) to 22 s (75 k-points, spin-polarised) on 4 vCPUs (Intel Xeon), summing to 45 s.", "Our DFT code, r²SCAN relaxation (9 atoms, 75 k-points, 4 steps): 19 s on 4 vCPUs (Intel Xeon).", "Our DFT code, r²SCAN single point with band energies, 5 runs (9 atoms, 75 k-points): from 8 s (bands at 11 k-points) to 14 s (bands at 49 k-points) on 4 vCPUs (Intel Xeon), summing to 49 s.", "Our DFT code, r²SCAN+SOC single point with band energies (9 atoms, 36 k-points, bands at 8 k-points): 56 s on 4 vCPUs (Intel Xeon).", "Our DFT code, r²SCAN+SOC single point with band energies (9 atoms, 36 k-points, with a search for the band edges over many further k-points): 67 s on 16 vCPUs (Intel Xeon).", "Together these used 30 vCPU-minutes."]}}